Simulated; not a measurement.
{"formula": "Tl3SBr", "space_group": "C2/m", "property": "effective masses", "method": {"name": "r²SCAN+rVV10 without spin–orbit coupling or phonons, as the bare bands' conductivity masses, averaged over each edge's carriers at 300 K", "program": "The DFT code and BoltzTraP2 26.3.1", "known_error": "In our tests against HSE06 with spin–orbit coupling, r²SCAN's mean masses were 8% off for the electrons of 12 semiconductors and 13% off for the holes of nine, which were mostly too light."}, "notes": ["A carrier's mass is the harmonic mean over directions.", "The distance to the next band is the least at one k-point, among the states within 0.1 eV of the edge.", "Spin–orbit coupling on its heavy atoms can change the masses markedly.", "Coordinates of k are in the reciprocal axes of the conventional cell.", "The remaining notes are on the crystal's structure and ground state.", "Without spin–orbit coupling, a narrow gap in r²SCAN+rVV10 of a compound of Sb, Te, Hg or Tl can be too wide as well as too narrow.", "With spin–orbit coupling a gap in r²SCAN+rVV10 is usually too narrow, so it needn't be nearer the real one than the gap without."], "values": {"electron_mass_mₑ": 0.56, "electron_masses_by_direction_mₑ": {"along b": 0.41, "normal to the ab plane": 0.5, "along a": 1.1}, "electron_density_of_states_mass_mₑ": 1.6, "effective_density_of_conduction_states_at_300_K_per_cm3": 4.9e+19, "conduction_bottom_at": "zone-boundary point k = (0.5, 0.5, −0.5)", "distance_to_the_next_conduction_band_eV": 0.32, "hole_mass_mₑ": 0.44, "hole_masses_by_direction_mₑ": {"at 4° from the normal to the ab plane": 0.85, "across that direction": 0.35}, "hole_density_of_states_mass_mₑ": 0.67, "effective_density_of_valence_states_at_300_K_per_cm3": 1.4e+19, "valence_top_at": "near k = (0.2, 0, 0.43)", "distance_to_the_next_valence_band_eV": 0.28}, "structure": {"cell": {"a": 12.4, "b": 4.191, "c": 12.447, "beta": 104.17}, "sites": [["Tl", "4i", 0.1065, 0, 0.176], ["Tl", "4i", 0.1277, 0, 0.6075], ["Tl", "4i", 0.3868, 0, 0.0745], ["S", "4i", 0.2277, 0, 0.8452], ["Br", "4i", 0.4291, 0, 0.631]], "relaxed_in": "r²SCAN+rVV10", "starting_structure": "a calculated one from the Alexandria database"}, "ground_state": {"method": "r²SCAN+rVV10", "program": "dft", "energy_above_hull_meV_per_atom": 59, "magnetic_order": "none"}, "run_times": {"this_property": ["r²SCAN+rVV10 single point with band energies, 6 runs (10 atoms, 80 k-points): from 9 s (bands at 53 k-points) to 27 s (bands at 320 k-points) on 16 vCPUs (Intel Xeon), summing to 98 s.", "r²SCAN+rVV10 single point with band energies (10 atoms, 80 k-points, bands at 2 k-points): 17 s on 4 vCPUs (Intel Xeon).", "BoltzTraP2, band interpolation and Boltzmann transport (10 atoms, 4 bands, 743 irreducible k-points): 23 s on 4 vCPUs (AMD EPYC).", "Together these used 29 vCPU-minutes."]}}